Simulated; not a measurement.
{"formula": "C12H14Br2I4N2Pb", "space_group": "P2_1/c", "property": "Bader charges", "method": {"name": "r²SCAN+rVV10, with Bader's analysis of the density", "program": "our DFT code", "known_error": "In our tests on over 100 crystals, our DFT code's and VASP's mean charges of an element differed by 0.01 e in the median, and by about 0.3 e at most, in perchlorates, where our DFT code's match a calculation with all the electrons."}, "notes": ["Sites are numbered by element in the order of the structure's list, and are given only where an element's atoms differ by 0.05 e or more.", "A Bader charge is not an oxidation state: in a salt it's usually smaller, and in an alloy it also counts how the atoms share the space.", "Our own script averages the atoms' charges, and gives any maximum of the density on a bond between two like atoms of a non-metal or metalloid to those atoms.", "The values leave out spin–orbit coupling.", "The remaining notes are on the crystal's structure and ground state.", "Without spin–orbit coupling, the gap in r²SCAN+rVV10 of a halide of Tl or Pb is typically about 10% too narrow.", "With spin–orbit coupling a gap in r²SCAN+rVV10 is usually too narrow, so it needn't be nearer the real one than the gap without."], "caution": "The crystal's structure or ground state is in some doubt; see the notes after the results.", "values": {"mean_charges_e": {"N": -1.16, "H": 0.25, "Pb": 1.01, "C": 0.03, "I": -0.61, "Br": -0.08}, "charges_of_unlike_sites_e": {"H1": 0.47, "H2": 0.47, "H3": 0.47, "H4": 0.1, "H5": 0.09, "H6": 0.09, "H7": 0.09, "C1": 0.23, "C2": 0.0, "C3": 0.01, "C4": 0.03, "C5": 0.02, "C6": -0.12}, "mean_basin_volumes_Å3": {"N": 13.6, "H": 5.1, "Pb": 26.4, "C": 11.3, "I": 53.1, "Br": 37.2}}, "structure": {"cell": {"a": 15.439, "b": 8.04, "c": 9.081, "beta": 99.83}, "sites": [["N", "4e", 0.1817, 0.0046, 0.4656], ["H", "4e", 0.1324, 0.5625, 0.0023], ["H", "4e", 0.1698, 0.1297, 0.4839], ["H", "4e", 0.1775, 0.5103, 0.8516], ["H", "4e", 0.2361, 0.0347, 0.7585], ["H", "4e", 0.3164, 0.6203, 0.8493], ["H", "4e", 0.386, 0.5174, 0.3957], ["H", "4e", 0.4669, 0.6745, 0.9873], ["Pb", "2a", 0, 0, 0], ["C", "4e", 0.2689, 0.5395, 0.0467], ["C", "4e", 0.2865, 0.5119, 0.1995], ["C", "4e", 0.3317, 0.5997, 0.9689], ["C", "4e", 0.3706, 0.5415, 0.2768], ["C", "4e", 0.4161, 0.6297, 0.046], ["C", "4e", 0.4345, 0.5979, 0.1982], ["I", "4e", 0.0394, 0.6712, 0.1977], ["I", "4e", 0.2052, 0.0758, 0.0805], ["Br", "4e", 0.4477, 0.1231, 0.2011]], "relaxed_in": "r²SCAN+rVV10", "starting_structure": "a measured one from the Crystallography Open Database"}, "ground_state": {"method": "r²SCAN+rVV10", "program": "our DFT code", "energy_above_hull_meV_per_atom": 166, "magnetic_order": "none"}, "notes_on_the_results": {"notes": ["The remaining notes are on the crystal's structure and ground state.", "The ground state's band edges weren't searched for again with spin–orbit coupling, so its gap with that may be too wide."]}, "run_times": {"this_property": ["Our DFT code, r²SCAN+rVV10 single point with Bader charges (70 atoms, 36 k-points): 44 s on 16 vCPUs (AMD EPYC)."]}}